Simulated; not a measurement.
{"formula": "Y2S3", "space_group": "Pnma", "property": "large polarons", "method": {"name": "r²SCAN, by Fröhlich's model and Feynman's solution of it, from the band masses, the Born charges and the vibrations at Γ", "program": "dft", "known_error": "In our tests on six simple semiconductors and halides, the electrons' coupling lay within 20% of the value that follows from measurements in five (listed by Devreese, arXiv:cond-mat/0004497) and was half of it in CuCl (whose measured phonon we took from memory), and holes, edges of d or f bands and compounds of Pb, Bi or Po weren't tested."}, "notes": ["Masses are in electron masses, at the polar phonons' energy from each band edge, and α is the Fröhlich coupling. The model leaves out short-range forces, which can trap a carrier whatever its α.", "The remaining notes are on the crystal's structure and ground state.", "A real form can lie above another if it is made at high pressure or temperature. DFT can also misrank two forms, as r²SCAN puts rutile above anatase, and hcp Co above bcc."], "caution": "Some of these results are doubtful; see the notes after them.", "values": {"electron_frohlich_coupling": 1.05, "electron_polaron_binding_meV": 42, "electron_polaron_mass_m_e": 0.57, "hole_frohlich_coupling": 1.3, "hole_polaron_binding_meV": 52, "hole_polaron_mass_m_e": 0.86, "mean_longitudinal_polar_phonon_meV": 40}, "structure": {"cell": {"a": 10.638, "b": 3.872, "c": 10.512}, "sites": [["Y", "4c", 0.0099, 0.25, 0.1869], ["Y", "4c", 0.1916, 0.25, 0.5046], ["S", "4c", 0.1188, 0.25, 0.9445], ["S", "4c", 0.273, 0.25, 0.1949], ["S", "4c", 0.4535, 0.25, 0.8729]], "relaxed_in": "r²SCAN", "starting_structure": "a calculated one from the Materials Project"}, "ground_state": {"method": "r²SCAN", "program": "dft", "energy_above_hull_meV_per_atom": 17, "magnetic_order": "none"}, "notes_on_the_results": {"notes": ["ε∞ is 7.17 and ε₀ is 17.2, and 1/ε∞ − 1/ε₀, as a mean over directions, is 0.0814. The longitudinal polar modes that screen most lie at about 39 meV.", "Electrons, at Γ: the conductivity mass is 0.47, and α uses ⟨√m⟩² = 0.48. Summed over the polar modes, α is 1.05, and with a mean phonon of 40 meV the length √(ħ/2mω) is 14.2 Å. The polaron is bound by 42.0 meV, and its mass is 0.57.", "Holes, at Γ: the conductivity mass is 0.65, and α uses ⟨√m⟩² = 0.73. Summed over the polar modes, α is 1.30, and with a mean phonon of 40 meV the length √(ħ/2mω) is 11.4 Å. The polaron is bound by 52.5 meV, and its mass is 0.86. With the band's anisotropy, the coupling is taken to add to the polaron's mass as α = 1.53 would in a round band. By direction and band, the masses run from about 0.33 to 1.7 or more, so one mass stands for them only roughly.", "With so narrow a calculated gap, ε∞ and a light band's mass can be far off, and the polarons' values with them.", "The remaining notes are on the crystal's structure and ground state.", "The crystal lies 17 meV per atom above another structure of this formula, one built by analogy with a form of Tm₂S₃, in space group Ia-3.", "Another structure of this formula, a measured one (COD 4030479) in space group P2_1/m, lies 7 meV per atom below the crystal.", "At its size, the gap in r²SCAN is typically 20 to 40% too narrow, by our tests, and can be under half the real one."]}, "run_times": {"this_property": ["r²SCAN DFPT Γ-point phonons, permittivity and Born charges with their ground state (20 atoms, 72 k-points, further k-points of its own for the field's response): 2.7 min on 16 vCPUs (AMD EPYC).", "r²SCAN single point with band energies (20 atoms, 72 k-points, bands at 56 k-points): 20 s on 16 vCPUs (AMD EPYC).", "Together these used 49 vCPU-minutes."]}}